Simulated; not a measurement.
{"formula": "La2Pd4InAl", "space_group": "P-3m1", "property": "relaxed structure and formation energy", "method": {"name": "r²SCAN", "program": "dft", "known_error": "On alloys and other crystals with few anions or none in our tests, it missed measured formation enthalpies by 0.05 eV per atom and volumes by 1.5% on average. Its competing phases and elements may have used any of our builds. Put on one zero, their energies agreed within 0.13 meV per atom in nine of ten, but about one magnetic run in fifty ended in another state."}, "notes": ["A learned potential took the relaxation's first steps, and DFT finished it. No distortion of lower symmetry was looked for, except any that an order of spins or orbitals brings, so the crystal may be unstable against one.", "The hull is built from a list of measured and predicted phases of these elements, in the same method. Most of those were relaxed by a learned potential and then loosely by DFT, which in a few left the potential's cell as it was.", "In our tests the cohesive energies of 22 transition metals missed by 0.4 eV per atom on average, and a compound carries its elements' errors in proportion.", "The states at the Fermi level are averaged over about 0.1 eV.", "A label such as Pd1 counts that element's sites, in the structure's order.", "Our list of phases has no other structure of this formula, so none was compared."], "structure": {"cell": {"a": 4.542, "c": 9.626}, "sites": [["La", "2d", "1/3", "2/3", 0.2527], ["Pd", "2d", "1/3", "2/3", 0.5645], ["Pd", "2d", "1/3", "2/3", 0.9235], ["In", "1a", 0, 0, 0], ["Al", "1b", 0, 0, 0.5]], "relaxed_in": "r²SCAN", "before_relaxation": {"source": "a calculated one from the Open Quantum Materials Database", "space_group": "P-3m1", "cell": {"a": 4.539, "c": 9.589}, "sites": [["La", "2d", "1/3", "2/3", 0.2532], ["Pd", "2d", "1/3", "2/3", 0.5684], ["Pd", "2d", "1/3", "2/3", 0.9191], ["In", "1a", 0, 0, 0], ["Al", "1b", 0, 0, 0.5]]}}, "values": {"formation_energy_eV_per_atom": -0.859, "energy_above_hull_meV_per_atom": 39, "cohesive_energy_eV_per_atom": 4.64, "band_gap_eV": 0.0, "states_at_fermi_level_per_eV_per_atom": 0.48, "unenhanced_sommerfeld_coefficient_mJ_per_K2_per_mol_of_atoms": 1.13, "density_g_per_cm3": 8.16, "volume_Å3_per_atom": 21.5, "magnetic_order": "none", "dimensions_of_bonding": 3, "is_polar": false, "nearest_neighbours_Å": {"Pd–Al": 2.69, "Pd–In": 2.72, "La–Pd": 3.0}, "neighbours": {"La": "8 Pd at 3.00 to 3.17 Å, 3 Al at 3.54 Å and 3 In at 3.58 Å", "Pd1": "3 Al at 2.69 Å, 4 Pd (3 at 2.90 and 1 at 3.46 Å) and 4 La (1 at 3.00 and 3 at 3.16 Å)", "Pd2": "3 In at 2.72 Å, 4 Pd (3 at 3.01 and 1 at 3.46 Å) and 4 La (3 at 3.12 and 1 at 3.17 Å)", "In": "6 Pd at 2.72 Å and 6 La at 3.58 Å [distorted icosahedron]", "Al": "6 Pd at 2.69 Å and 6 La at 3.54 Å [distorted icosahedron]"}, "lowest_mixture_of_other_formulas": [{"formula": "La2Pd6Al", "space_group": "R-3m", "share_of_atoms": 0.375, "formation_energy_eV_per_atom": -0.894, "structure_is_by_analogy": true}, {"formula": "LaPdIn", "space_group": "P-62m", "share_of_atoms": 0.25, "formation_energy_eV_per_atom": -0.886, "structure_is_from": "OQMD"}, {"formula": "La2Pd2In", "space_group": "P4/mbm", "share_of_atoms": 0.208, "formation_energy_eV_per_atom": -0.896, "structure_is_from": "the Materials Project"}, {"formula": "PdAl", "space_group": "P2_13", "share_of_atoms": 0.167, "formation_energy_eV_per_atom": -0.926, "structure_is_from": "the Materials Project"}], "energy_above_that_mixture_meV_per_atom": 39}, "notes_on_the_results": {"notes": ["The formation energy is relative to double hcp La, fcc Pd (ferromagnetic in r²SCAN, unlike the real metal; the moments lower that metal by about 10 meV per Pd atom), tetragonal In and fcc Al.", "No lower state came from starting with parallel spins."]}, "run_times": {"relaxation_and_ground_state": ["The learned potential PET-MAD, first guess at the structure, which DFT may not use (8 atoms): 15 s on 4 vCPUs (AMD EPYC).", "r²SCAN single point, 5 runs (8 atoms): from 7 s (243 k-points, light settings) to 16 s (576 k-points) on 4 vCPUs (AMD EPYC), summing to 58 s.", "r²SCAN relaxation (8 atoms, 243 k-points, 7 steps): 34 s on 4 vCPUs (Intel Xeon).", "r²SCAN relaxation (8 atoms, 576 k-points, 4 steps): 8 s on 16 vCPUs (AMD EPYC).", "r²SCAN single point with band energies (8 atoms, 300 k-points, bands at 191 k-points): 9 s on 16 vCPUs (AMD EPYC).", "Together these used 12 vCPU-minutes."]}}